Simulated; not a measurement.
{"formula": "LiIn3Cl6", "space_group": "Fm-3m", "property": "electric field gradients and quadrupole couplings", "method": {"name": "r²SCAN+rVV10", "program": "dft", "known_error": "In our tests on 74 crystals, 83 quadrupole couplings of various elements lay typically 10% from the measured ones, and within 25% four times in five, though small ones can be far off."}, "notes": ["The gradients are for atoms at rest. Vzz is the tensor's principal value of largest size. A coupling is the size of eQVzz/h, for the isotope's tabulated quadrupole moment Q (Stone, IAEA, INDC(NDS)-0833, 2021). A site's number counts its element's sites in the structure's order.", "Spin–orbit coupling is left out, which can move the gradients at and beside In. In our tests it moved some heavy elements' by next to nothing, and Bi's in Bi₂Se₃ by over half.", "The remaining notes are on the crystal's structure and ground state.", "The gap of a halide in r²SCAN+rVV10 is typically 25 to 35% too narrow, by our tests."], "structure": {"cell": {"a": 9.984}, "sites": [["Li", "4a", 0, 0, 0], ["In", "4b", 0.5, 0.5, 0.5], ["In", "8c", 0.25, 0.25, 0.25], ["Cl", "24e", 0.2496, 0, 0]], "relaxed_in": "r²SCAN+rVV10", "starting_structure": "a calculated one from the Open Quantum Materials Database"}, "values": {"sites": {"Li": {"Vzz_1e21_V_per_m2": 0.0}, "In1": {"Vzz_1e21_V_per_m2": 0.0}, "In2": {"Vzz_1e21_V_per_m2": 0.0}, "Cl": {"Vzz_1e21_V_per_m2": 10.6, "asymmetry": 0.0, "Vzz_axis": "along ⟨100⟩ (along its bonds to In and Li)", "isotope": "35Cl", "quadrupole_coupling_size_MHz": 20.9, "highest_NQR_line_MHz": 10.4}}}, "ground_state": {"method": "r²SCAN+rVV10", "program": "dft", "energy_above_hull_meV_per_atom": 19, "magnetic_order": "none"}, "notes_on_the_results": {"notes": ["Among the atoms of Cl, Vzz lies along 3 different directions.", "By Löwdin's projections, Cl's p orbital along the axis of Vzz holds 1.73 electrons, and the two across it 1.89 each on average. These counts move charge from anions to cations, so they compare only between sites with like neighbours, and to about 0.03 electron. In our tests an imbalance of under 0.2 electron followed the gradient poorly."]}, "run_times": {"this_property": ["r²SCAN+rVV10 single point with electric field gradients (10 atoms, 6×6×6 k-mesh): 21 s on 4 vCPUs (Intel Xeon).", "r²SCAN+rVV10 single point (10 atoms, 6×6×6 k-mesh): 17 s on 4 vCPUs (Intel Xeon).", "Together these used 2.5 vCPU-minutes."]}}